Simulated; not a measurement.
{"formula": "Cd2TeSe", "space_group": "P3m1", "property": "large polarons", "method": {"name": "r²SCAN+rVV10, by Fröhlich's model and Feynman's solution of it, from the band masses, the Born charges and the vibrations at Γ, with the response to a field in r²SCAN", "program": "dft", "known_error": "In our tests on six simple semiconductors and halides, the electrons' coupling lay within 20% of the value that follows from measurements in five (listed by Devreese, arXiv:cond-mat/0004497) and was half of it in CuCl (whose measured phonon we took from memory), and holes, edges of d or f bands and compounds of Pb, Bi or Po weren't tested."}, "notes": ["Spin–orbit coupling is left out. Where an edge is made of the levels of Te or Se, other than s levels, it can change that carrier's mass severalfold, and the other values change with the mass.", "Masses are in electron masses, at the polar phonons' energy from each band edge, and α is the Fröhlich coupling. The model leaves out short-range forces, which can trap a carrier whatever its α.", "The remaining notes are on the crystal's structure and ground state.", "Without spin–orbit coupling, a narrow gap in r²SCAN+rVV10 of a compound of Sb, Te, Hg or Tl can be too wide as well as too narrow.", "With spin–orbit coupling a gap in r²SCAN+rVV10 is usually too narrow, so it needn't be nearer the real one than the gap without."], "caution": "Some of these results are doubtful; see the notes after them.", "structure": {"cell": {"a": 4.459, "c": 7.303}, "sites": [["Cd", "1a", 0, 0, 0], ["Cd", "1b", "1/3", "2/3", 0.4678], ["Te", "1a", 0, 0, 0.613], ["Se", "1b", "1/3", "2/3", 0.1059]], "relaxed_in": "r²SCAN+rVV10", "starting_structure": "a calculated one from the Materials Project"}, "values": {"electron_frohlich_coupling": 0.332, "electron_polaron_binding_meV": 7.6, "electron_polaron_mass_m_e": 0.098, "hole_frohlich_coupling": 0.846, "hole_polaron_binding_meV": 19, "hole_polaron_mass_m_e": 0.82, "mean_longitudinal_polar_phonon_meV": 23}, "ground_state": {"method": "r²SCAN+rVV10", "program": "dft", "energy_above_hull_meV_per_atom": 21, "magnetic_order": "none"}, "notes_on_the_results": {"notes": ["ε∞ is 7.01 and ε₀ is 10.2, and 1/ε∞ − 1/ε₀, as a mean over directions, is 0.0444. The longitudinal polar modes that screen most lie at about 22 meV.", "Electrons, at Γ: the conductivity mass is 0.093, and α uses ⟨√m⟩² = 0.093. Summed over the polar modes, α is 0.33, and with a mean phonon of 23 meV the length √(ħ/2mω) is 42.4 Å. The polaron is bound by 7.6 meV, and its mass is 0.098.", "Holes, at Γ: the conductivity mass is 0.67, and α uses ⟨√m⟩² = 0.60, over 2 bands. Summed over the polar modes, α is 0.85, and with a mean phonon of 23 meV the length √(ħ/2mω) is 16.7 Å. The polaron is bound by 19.5 meV, and its mass is 0.82. With the band's anisotropy, the coupling is taken to add to the polaron's mass as α = 1.07 would in a round band. By direction and band, the masses run from about 0.088 to 2.3 or more, so one mass stands for them only roughly.", "With so narrow a calculated gap, ε∞ and a light band's mass can be far off, and the polarons' values with them.", "The remaining notes are on the crystal's structure and ground state.", "Another structure of this formula, one from the Materials Project in space group P-4m2, lies 6 meV per atom below the crystal."]}, "run_times": {"this_property": ["r²SCAN+rVV10 finite-difference Γ-point phonons with their ground state (4 atoms, 375 k-points): 35 s on 16 vCPUs (AMD EPYC).", "r²SCAN DFPT permittivity and Born charges with their ground state (4 atoms, 375 k-points, further k-points of its own for the field's response): 22 s on 16 vCPUs (AMD EPYC).", "r²SCAN+rVV10 single point with band energies (4 atoms, 240 k-points, bands at 56 k-points): 14 s on 4 vCPUs (AMD EPYC).", "Together these used 16 vCPU-minutes."]}}